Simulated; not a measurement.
{"formula": "Tl3Ba2NpS6", "space_group": "C2/m", "property": "magnetic ordering temperature, exchange couplings and magnons", "method": {"name": "r²SCAN+rVV10 fit to collinear orders' energies, with a classical Monte Carlo", "program": "The DFT code and UppASD 6.0.2", "known_error": "Our tests had too few crystals with such spins to give its error."}, "notes": ["The couplings are from the energies of collinear orders, with the relaxed crystal held. 10 runs were made, in cells of up to 24 atoms. The k-meshes have 30 to 32 points.", "The Curie–Weiss temperature is much rougher than an ordering temperature, and can have the wrong sign where couplings compete.", "With the same couplings, quantum spins S would have mean-field and Curie–Weiss temperatures (S + 1)/S times as large as these classical ones.", "The remaining notes are on the crystal's structure and ground state.", "A partly filled 5f shell has several states in r²SCAN, and a calculation can end in one that is up to 0.1 eV per atom above the lowest, with another gap and another ranking of the magnetic orders.", "The ground state's moments on neptunium are the spins alone, without the orbital moments that spin–orbit coupling brings. The real moments on neptunium, and their order, may be quite different, or they may vanish.", "r²SCAN puts the filled 5f levels of neptunium too high and the empty ones too low, so the real gap may be much wider than r²SCAN's.", "r²SCAN+rVV10 can choose the wrong magnetic order, or give one to a crystal that really has none."], "caution": "Some of these results are doubtful; see the notes after them.", "structure": {"cell": {"a": 7.666, "b": 13.083, "c": 7.503, "beta": 109.15}, "sites": [["Tl", "2a", 0, 0, 0], ["Tl", "4g", 0, 0.3376, 0], ["Ba", "4h", 0, 0.1654, 0.5], ["Np", "2d", 0, 0.5, 0.5], ["S", "4i", 0.2858, 0, 0.7272], ["S", "8j", 0.2117, 0.3602, 0.7073]], "relaxed_in": "r²SCAN+rVV10", "starting_structure": "a calculated one from the Alexandria database"}, "values": {"neel_temperature_K": null}, "ground_state": {"method": "r²SCAN+rVV10", "program": "dft", "energy_above_hull_meV_per_atom": 54, "magnetic_order": "antiferromagnetic"}, "notes_on_the_results": {"notes": ["The fit is too poor for any of the figures below to be given as a value. Such a misfit comes from couplings of more than two spins, from orbitals that are filled differently in different orders, or from longer couplings than could be fitted.", "They are fitted to E = −Σ J e·e over pairs of unit vectors, so a positive J favours parallel spins. There are 4 couplings, out to 8.8 Å, which take in those of longer bonds. Of the couplings, 3 are too small to tell from none, and taken as none. The fit misses the energies by 0.58 meV per spin, where those energies span 4.0 meV per spin. The spins are Np 2.0 μB, by the orders' net moments. Spin–orbit coupling is left out, and the functional describes the f moments of Np badly, so what follows may be far from the truth.", "The chief couplings in meV, each with the first atom's number of such neighbours and how their spins lie: Np–Np −1.65 (2 at 8.79 Å, opposed).", "All of one atom's couplings add up to: Np +3.31 meV. In such a sum each counts as positive where it favours this order. In the model, parallel spins lie 3.3 meV per spin above this order, with the structure held.", "In the model this order is stable against every small turn, so no spiral, canting or other order lies lower.", "In a classical Monte Carlo (UppASD) it orders at 0.44 K, against 13 K in mean field. Its couplings of over a twentieth of the strongest join the spins only into chains. The Monte Carlo's figure then rests on what little holds the order together, and on the shape of the sample that was simulated, so it isn't given as a value. Whether and where the real crystal orders would also depend on quantum fluctuations and on the anisotropy, which is left out. The Curie–Weiss temperature is −13 K for these classical spins.", "Magnons, by UppASD's linear spin-wave theory without anisotropy: their band is 3.3 meV wide, and long waves travel at 4.4 km/s in the fastest direction. The long waves' speed in the slowest direction couldn't be settled. But the long waves depend too much on distant couplings for that to be given as a value."]}, "run_times": {"this_property": ["r²SCAN+rVV10 single point, 10 runs (24 atoms, spin-polarised): from 3.3 min to 13 min (both of those: 32 k-points) on 16 vCPUs, summing to 65 min.", "UppASD, classical Heisenberg Monte Carlo temperature scan with the model's ground state and spin waves (2 spins and 2 couplings per cell, supercells of some thousands of spins): 22 s on 16 vCPUs (AMD EPYC).", "Together these used 18 vCPU-hours."]}}